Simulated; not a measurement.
{"formula": "Li8N2Se", "space_group": "I4_1md", "property": "Seebeck coefficient against doping and temperature", "of": {"carriers": "electrons"}, "method": {"name": "Boltzmann equation at a constant relaxation time, on r²SCAN's bands with spin–orbit coupling", "program": "The DFT code and BoltzTraP2 26.3.1", "known_error": "In our only tests with gaps over 1 eV in r²SCAN, on three oxides and TiCoSb, whose gaps reach 2.2 eV, it fell short of all 14 measured coefficients, typically by a third."}, "notes": ["BoltzTraP2 interpolated the bands from 122 k-points that symmetry leaves distinct, and misses further points near the edges by about 1 meV.", "Each mass is that of one parabolic band with as many electrons and the same conductivity or Seebeck coefficient.", "The values without an axis are for grains of all orientations side by side.", "While one sign of carrier conducts, the coefficient depends on how the relaxation time changes with energy, and not on its length. The second set of values has scattering in proportion to the density of states, which in doped crystals missed measurements by more, nearly always falling short, and sometimes had the wrong sign.", "Doping only moves the Fermi level in the static crystal's bands, which is crude at 10²¹ per cm³. Phonon drag and polarons are left out, and whether the crystal can be so doped or so heated isn't calculated.", "The remaining notes are on the crystal's structure and ground state.", "The gap in r²SCAN is typically 20 to 30% too narrow, by our tests."], "caution": "Some of these results are doubtful; see the notes after them.", "structure": {"cell": {"a": 7.02, "c": 9.897}, "sites": [["Li", "4a", 0, 0, 0], ["Li", "4a", 0, 0, 0.4229], ["Li", "8b", 0, 0.1533, 0.1935], ["Li", "16c", 0.1881, 0.2353, 0.5584], ["N", "8b", 0, 0.2685, 0.3841], ["Se", "4a", 0, 0, 0.7349]], "relaxed_in": "r²SCAN", "starting_structure": "a calculated one from the Materials Project"}, "values": {"net_doping_per_cm3": [1e+18, 1e+19, 1e+20, 1e+21], "seebeck_coefficient_microvolt_per_K": {"300 K": [-362, -176, -52, null], "600 K": [-455, -262, -105, -83], "900 K": [-524, -329, -165, -100]}, "seebeck_coefficient_with_scattering_by_density_of_states_microvolt_per_K": {"300 K": [-309, -132, -25, null], "600 K": [-398, -206, -52, 43], "900 K": [-451, -256, -83, 34]}, "seebeck_coefficient_by_axis_microvolt_per_K": {"a": {"300 K": [-361, -176, -52, null], "600 K": [-455, -262, -107, -95], "900 K": [-528, -333, -173, -112]}, "c": {"300 K": [-362, -176, -52, null], "600 K": [-455, -261, -102, -45], "900 K": [-516, -321, -149, -59]}}, "conductivity_over_relaxation_time_1e18_per_ohm_m_s": {"300 K": [0.075, 0.74, 6.3, null], "600 K": [0.07, 0.69, 6.0, 37], "900 K": [0.062, 0.62, 5.5, 34]}, "conductivity_over_relaxation_time_by_axis_1e18_per_ohm_m_s": {"a": {"300 K": [0.075, 0.73, 6.3, null], "600 K": [0.069, 0.68, 6.0, 43], "900 K": [0.063, 0.62, 5.5, 39]}, "c": {"300 K": [0.076, 0.74, 6.5, null], "600 K": [0.07, 0.69, 6.1, 27], "900 K": [0.062, 0.61, 5.3, 24]}}, "fermi_level_above_the_conduction_band_bottom_eV": {"300 K": [-0.04, 0.03, 0.2, null], "600 K": [-0.14, -0.02, 0.18, 0.5], "900 K": [-0.27, -0.09, 0.14, 0.47]}, "conductivity_mass_in_electron_masses": {"300 K": [0.38, 0.38, 0.44, null], "600 K": [0.41, 0.41, 0.47, 0.75], "900 K": [0.45, 0.46, 0.51, 0.83]}, "seebeck_mass_in_electron_masses": {"300 K": [0.36, 0.36, 0.38, null], "600 K": [0.37, 0.37, 0.41, 1.5], "900 K": [0.42, 0.43, 0.5, 1.2]}, "highest_power_factor_over_relaxation_time_1e10_W_per_m_K2_s": {"300 K": 12, "600 K": 26, "900 K": 34}, "doping_at_that_power_factor_per_cm3": {"300 K": 8e+20, "600 K": 1e+21, "900 K": 1e+21}, "seebeck_coefficient_at_that_power_factor_microvolt_per_K": {"300 K": -61, "600 K": -83, "900 K": -102}, "with_a_coefficient_of_at_least_100_microvolt_per_K": {"highest_power_factor_over_relaxation_time_1e10_W_per_m_K2_s": {"300 K": 2.4, "600 K": 6.7}, "doping_at_that_power_factor_per_cm3": {"300 K": 2e+19, "600 K": 1e+20}, "seebeck_coefficient_at_that_power_factor_microvolt_per_K": {"300 K": -133, "600 K": -100}}, "gap_of_these_bands_eV": 2.54}, "ground_state": {"method": "r²SCAN", "program": "dft", "energy_above_hull_meV_per_atom": 0, "magnetic_order": "none"}, "notes_on_the_results": {"notes": ["The bands have a gap of 2.54 eV, against a gap of 2.55 eV without spin–orbit coupling.", "Within 0.3 eV of their bottom, the conduction bands have minima at Γ (one valley).", "A null Seebeck coefficient at one doping is where the Fermi level would lie over 0.5 eV beyond the gap, which wasn't calculated.", "The highest power factor is sought among the dopings of 10¹⁷ to 10²¹ per cm³ that give the coefficient the carriers' own sign, and leave the Fermi level within 0.5 eV of the gap. At 300 and 600 K it is still rising at one of those limits. At 300 and 600 K its coefficient is under 100 μV/K in size, so the carriers' own conduction of heat would leave a poor thermoelectric."]}, "run_times": {"this_property": ["r²SCAN+SOC single point with band energies, 3 runs (22 atoms, 75 k-points): from 10 s (bands at 19 k-points) to 39 s (bands at 108 k-points) on 16 vCPUs (AMD EPYC), summing to 67 s.", "BoltzTraP2, band interpolation and Boltzmann transport (22 atoms, 24 bands, 122 irreducible k-points): 8 s on 4 vCPUs (AMD EPYC).", "BoltzTraP2, band interpolation and search for valleys (22 atoms, 24 bands, 122 irreducible k-points): 3 s on 4 vCPUs (AMD EPYC).", "Together these used 19 vCPU-minutes."]}}